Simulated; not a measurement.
{"formula": "NbRuSn", "space_group": "P-62m", "property": "relaxed structure and formation energy", "method": {"name": "r²SCAN", "program": "dft", "known_error": "On alloys and other crystals with few anions or none in our tests, it missed measured formation enthalpies by 0.05 eV per atom and volumes by 1.5% on average. Its competing phases and elements may have used any of our builds. Put on one zero, their energies agreed within 0.13 meV per atom in nine of ten, but about one magnetic run in fifty ended in another state."}, "notes": ["A learned potential took the relaxation's first steps, and DFT finished it. No distortion of lower symmetry was looked for, except any that an order of spins or orbitals brings, so the crystal may be unstable against one.", "The values with spin–orbit coupling rest on a further run, with no atom moved. All the others leave it out.", "The hull is built from a list of measured and predicted phases of these elements, in the same method. Most of those were relaxed by a learned potential and then loosely by DFT, which in a few left the potential's cell as it was.", "In our tests the cohesive energies of 22 transition metals missed by 0.4 eV per atom on average, and a compound carries its elements' errors in proportion.", "The states at the Fermi level are averaged over about 0.1 eV.", "A label such as Ru1 counts that element's sites, in the structure's order.", "The formation energy is relative to bcc Nb, hcp Ru and grey Sn.", "r²SCAN puts grey tin, the reference for Sn, about 0.1 eV per atom too far below white tin, the metal (against the real difference in Mehl et al., arXiv:2010.07168). So a metal's formation energy can be about 0.1 eV too high for each Sn atom, as our fit to measured intermetallics also finds, with a wide scatter. That changes its energy above the hull only where elemental Sn is a competing phase."], "values": {"formation_energy_eV_per_atom": -0.234, "energy_above_hull_meV_per_atom": 101, "cohesive_energy_eV_per_atom": 5.56, "band_gap_eV": 0.0, "states_at_fermi_level_per_eV_per_atom": 0.39, "unenhanced_sommerfeld_coefficient_mJ_per_K2_per_mol_of_atoms": 0.91, "density_g_per_cm3": 10.04, "volume_Å3_per_atom": 17.24, "magnetic_order": "none", "formation_energy_with_spin_orbit_eV_per_atom": -0.233, "band_gap_with_spin_orbit_eV": 0.0, "states_at_fermi_level_with_spin_orbit_per_eV_per_atom": 0.39, "dimensions_of_bonding": 3, "is_polar": false, "nearest_neighbours_Å": {"Ru–Sn": 2.71, "Nb–Ru": 2.84}, "neighbours": {"Nb": "5 Ru (1 at 2.84 and 4 at 2.86 Å), 6 Sn (2 at 2.99 and 4 at 3.01 Å) and 2 Nb at 3.08 Å", "Ru1": "6 Sn at 2.71 Å, 3 Nb at 2.84 Å and 2 Ru at 3.08 Å", "Ru2": "3 Sn at 2.71 Å, 6 Nb at 2.86 Å and 2 Ru at 3.08 Å", "Sn": "4 Ru at 2.71 Å, 6 Nb (2 at 2.99 and 4 at 3.01 Å) and 2 Sn at 3.08 Å [anticuboctahedron]"}, "lowest_mixture_of_other_formulas": [{"formula": "Nb2Ru3Sn2", "space_group": "R3m", "share_of_atoms": 0.778, "formation_energy_eV_per_atom": -0.383, "structure_is_from": "OQMD"}, {"formula": "Nb6Sn5", "space_group": "Immm", "share_of_atoms": 0.175, "formation_energy_eV_per_atom": -0.183, "structure_is_from": "the Materials Project"}, {"formula": "NbSn2", "space_group": "Fddd", "share_of_atoms": 0.048, "formation_energy_eV_per_atom": -0.114, "structure_is_from": "the Materials Project"}], "energy_above_that_mixture_meV_per_atom": 101}, "structure": {"cell": {"a": 7.621, "c": 3.084}, "sites": [["Nb", "3f", 0.3722, 0, 0], ["Ru", "1a", 0, 0, 0], ["Ru", "2d", "1/3", "2/3", 0.5], ["Sn", "3g", 0.708, 0, 0.5]], "relaxed_in": "r²SCAN", "before_relaxation": {"source": "a calculated one from the Alexandria database", "space_group": "P-62m", "cell": {"a": 7.676, "c": 3.095}, "sites": [["Nb", "3f", 0.3698, 0, 0], ["Ru", "1a", 0, 0, 0], ["Ru", "2d", "1/3", "2/3", 0.5], ["Sn", "3g", 0.7059, 0, 0.5]]}}, "notes_on_the_results": {"notes": ["Another structure of this formula, one built by analogy with a form of NbRuSi, in space group Ima2, lies 143 meV per atom above the crystal.", "No lower state came from starting with parallel or opposed spins."]}, "run_times": {"relaxation_and_ground_state": ["The learned potential PET-MAD, first guess at the structure, which DFT may not use (9 atoms): 15 s on 4 vCPUs (AMD EPYC).", "r²SCAN single point, 8 runs: from 10 s (9 atoms, 432 k-points, light settings) to 52 s (9 atoms, 300 k-points, spin-polarised, light settings) on 4 vCPUs, summing to 4.4 min.", "r²SCAN single point, 2 runs (18 atoms, 216 k-points, spin-polarised, light settings): 28 s each on 16 vCPUs (AMD EPYC).", "r²SCAN relaxation (9 atoms, 300 k-points, 5 steps): 39 s on 4 vCPUs (Intel Xeon).", "r²SCAN single point with band energies (9 atoms, 325 k-points, bands at 152 k-points): 10 s on 16 vCPUs (AMD EPYC).", "r²SCAN single point with density of states (9 atoms, 160 k-points, 1,280-point k-mesh for the density of states): 34 s on 4 vCPUs (Intel Xeon).", "r²SCAN+SOC single point with density of states (9 atoms, 160 k-points, 1,280-point k-mesh for the density of states): 22 s on 16 vCPUs (AMD EPYC).", "Together these used 47 vCPU-minutes."]}}